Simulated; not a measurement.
{"formula": "La5Ga2", "space_group": "Ibam", "property": "orbital make-up of the electronic states", "method": {"name": "r²SCAN, with Löwdin's projections of the states", "program": "our DFT code", "known_error": "In our tests on 61 crystals, our DFT code and VASP agreed within 0.05 eV on a centre and 1 point on a share nine times in ten, but another choice of orbitals often changes a share by 10 to 60% of itself, and typically moves a centre by 0.1 eV, or by 0.3 for an early metal's d and 0.7 for a metal's p."}, "notes": ["Our DFT code projects the states on free atoms' orbitals, made orthogonal by Löwdin's method, and our own script averages over energy, so counts and shares are approximate.", "A shell's centre is the mean energy of the middle 80% of its filled states, over all its element's atoms, and its marks are the means around their 10% and 90% points. Its count includes its share of the bonds, so a formally empty shell has one too.", "Energies are from the Fermi level, and states are counted down to −12 eV, or −17 for La 5d, Ga 4s and Ga 4p. A shell may have gaps between its marks, so its centre is a mean and needn't be a level. Weight in a distant band can pull a mark far out, and the centre too.", "Densities of states are of both spins, and are converged to about 5%, except beside narrow peaks and in dips. Those at the Fermi level are averaged over about 0.1 eV, so beside a steep edge they take in its tail.", "The rest of the states lies in shells that aren't named, such as most elements' outer s, or in no orbital, as between the atoms. Most metals' empty p shells aren't projected on, so their neighbours' counts and shares take in part of that weight.", "The d shell of La is wide enough to take in part of the neighbours' states, so its weight in the filled states and at the Fermi level can be too high.", "The f shell of La is empty in the free atom, so its count is mixed in from other states, and its weight in the filled states and at the Fermi level depends much on the projection."], "values": {"filled_shells": {"La 5d": {"electrons_per_atom": 2.3, "centre_eV": -1.14, "lower_mark_eV": -4.0, "upper_mark_eV": -0.2}, "La 4f": {"electrons_per_atom": 0.1, "centre_eV": -0.8, "lower_mark_eV": -2.6, "upper_mark_eV": -0.1}, "Ga 4s": {"electrons_per_atom": 1.2, "centre_eV": -5.82, "lower_mark_eV": -6.1, "upper_mark_eV": -5.4}, "Ga 4p": {"electrons_per_atom": 2.1, "centre_eV": -1.35, "lower_mark_eV": -2.2, "upper_mark_eV": -0.5}}, "states_at_the_fermi_level_per_eV_per_atom": 1.0, "mean_states_per_eV_per_atom_in_ranges_from_the_fermi_level": {"−1.5 to 0 eV": 1.1, "−0.3 to 0 eV": 1.12, "0 to 0.3 eV": 1.01, "0 to 1.5 eV": 1.29}, "shares_at_the_fermi_level_percent": {"La 5d": 74, "Ga 4p": 10, "La 4f": 8, "Ga 4s": 1, "the rest": 8}, "states_at_the_fermi_level_per_eV_per_atom_of_its_element": {"La 5d": 1.04, "La 4f": 0.11, "Ga 4s": 0.024, "Ga 4p": 0.36}}, "structure": {"cell": {"a": 8.146, "b": 15.286, "c": 6.831}, "sites": [["La", "4a", 0, 0, 0.25], ["La", "8g", 0, 0.2426, 0.25], ["La", "8j", 0.1573, 0.4235, 0], ["Ga", "8j", 0.2349, 0.6248, 0]], "relaxed_in": "r²SCAN", "starting_structure": "a calculated one from the Alexandria database"}, "ground_state": {"method": "r²SCAN", "program": "our DFT code", "energy_above_hull_meV_per_atom": 40, "magnetic_order": "none"}, "notes_on_the_results": {"notes": ["Within 1.5 eV of the Fermi level the density of states, per eV and atom and averaged over about 0.1 eV, is highest (2.15) at the upper end of that range. Within 1.5 eV of the Fermi level it is lowest (0.72) at −0.70 eV."]}, "run_times": {"this_property": ["Our DFT code, r²SCAN single point with density of states (14 atoms, 6×6×6 k-mesh, 11×11×11 k-mesh for the density of states): 83 s on 16 vCPUs (AMD EPYC)."]}}